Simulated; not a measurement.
{"formula": "Sc6As2S", "space_group": "C2/m", "property": "surface energy and work function", "of": {"face": "(0 0 1)", "terminations": ["As, with Sc at 0.23 Å beneath it as cut", "Sc, with S at 0.51 Å beneath it as cut"]}, "method": {"name": "r²SCAN on a slab", "program": "dft", "known_error": "In our r²SCAN tests on four faces of Fe and Ni, work functions were 0.25 to 1.0 eV too low, and Fe's mean surface energy matched measurement; other magnets' are untested."}, "notes": ["The slab was started in the crystal's magnetic order, and no other was tried at the face.", "The surface stress is rough: in our test on one face of a metal, it went from 0.8 to 1.9 N/m with the mesh and the thickness.", "The cut breaks 23.7 Sc–Sc (3.37 to 3.56 Å), 14.2 Sc–As (2.79 to 2.91 Å) and 4.7 Sc–S (2.50 Å) bonds per nm², for the two new faces together.", "The slab's two sides differ, so its energy and stress are their means, and any pair of numbers is in the order of the terminations.", "The slab is bare and stoichiometric. A learned potential (PET-OMat) chose its cut and starting positions, from which r²SCAN relaxed it, with its middle held. A reconstruction may have been missed, and no other thickness was tried."], "caution": "The crystal's structure or ground state is in some doubt; see the notes after the results.", "values": {"mean_surface_energy_J_per_m2": 1.17, "work_function_eV": [3.27, 2.97], "mean_tensile_surface_stress_averaged_over_directions_N_per_m": 0.7, "outer_atoms_move_out_from_slab_middle_A": [{"As": -0.17}, {"Sc": -0.26}]}, "structure": {"cell": {"a": 11.254, "b": 3.751, "c": 8.665, "beta": 90.43}, "sites": [["Sc", "4i", 0.0657, 0, 0.2757], ["Sc", "4i", 0.3574, 0, 0.0586], ["Sc", "4i", 0.3571, 0, 0.4474], ["As", "4i", 0.2516, 0, 0.7507], ["S", "2a", 0, 0, 0]], "relaxed_in": "r²SCAN", "starting_structure": "a calculated one from the Alexandria database", "slab": {"atoms": 36, "thickness_A": 17.3, "surface_cell": {"a": 3.75, "b": 11.25, "gamma": 90.0}}}, "ground_state": {"method": "r²SCAN", "program": "dft", "energy_above_hull_meV_per_atom": 3, "magnetic_order": "antiferromagnetic", "kind_of_order_is_decided_in_this_method": false}, "notes_on_the_results": {"notes": ["The remaining notes are on the crystal's structure and ground state.", "The magnetic order is undecided, since the lowest states are too close to rank with confidence. DFT often gives a metal weak moments that the real one lacks, so this one's may not be real."]}, "run_times": {"this_property": ["The learned potential PET-OMat, first guess at the structure, which DFT may not use (18 atoms): 7 s on 4 vCPUs (Intel Xeon).", "The learned potential PET-OMat, screening and relaxations of candidate slabs, 3 runs (at most 96 atoms): from 23 s (1 face) to 2.9 min (15 faces) on 16 vCPUs (AMD EPYC), summing to 4.1 min.", "r²SCAN relaxation in a fixed cell (72 atoms, 15 k-points, spin-polarised, cell with vacuum, 5 steps): 15 s on one H100 GPU.", "r²SCAN relaxation in a fixed cell, 2 runs (spin-polarised, cell with vacuum): 2.3 min (36 atoms, 40 k-points, 5 steps) and 18 min (54 atoms, 20 k-points, 8 steps) on 16 vCPUs (Intel Xeon).", "r²SCAN single point, 5 runs (spin-polarised): from 90 s (18 atoms, 600 k-points) to 9.9 min (54 atoms, 35 k-points, cell with vacuum) on 16 vCPUs, summing to 24 min.", "r²SCAN single point (18 atoms, 700 k-points, spin-polarised): 9 s on one H100 GPU.", "Together these used 13 vCPU-hours and 24 s of an H100.", "These runs were for 3 cuts of its faces together."]}}